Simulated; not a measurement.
{"formula": "Y4Rh2Pt", "space_group": "R-3m", "property": "relaxed structure and formation energy", "method": {"name": "r²SCAN", "program": "dft", "known_error": "On alloys and other crystals with few anions or none in our tests, it missed measured formation enthalpies by 0.05 eV per atom and volumes by 1.5% on average. Its competing phases and elements may have used any of our builds. Put on one zero, their energies agreed within 0.13 meV per atom in nine of ten, but about one magnetic run in fifty ended in another state."}, "notes": ["A learned potential took the relaxation's first steps, and DFT finished it. No distortion of lower symmetry was looked for, except any that an order of spins or orbitals brings, so the crystal may be unstable against one.", "The values with spin–orbit coupling rest on a further run, with no atom moved. All the others leave it out.", "The hull is built from a list of measured and predicted phases of these elements, in the same method. Most of those were relaxed by a learned potential and then loosely by DFT, which in a few left the potential's cell as it was.", "In our tests the cohesive energies of 22 transition metals missed by 0.4 eV per atom on average, and a compound carries its elements' errors in proportion.", "The states at the Fermi level are averaged over about 0.1 eV.", "A label such as Y1 counts that element's sites, in the structure's order.", "The formation energy is relative to hcp Y (ferromagnetic in r²SCAN, unlike the real metal; the moments lower that metal by about 40 meV per Y atom), fcc Rh and fcc Pt.", "Our list of phases has no other structure of this formula, so none was compared."], "structure": {"cell": {"a": 4.819, "c": 23.831}, "sites": [["Y", "6c", 0, 0, 0.1259], ["Y", "6c", 0, 0, 0.3769], ["Rh", "6c", 0, 0, 0.2507], ["Pt", "3a", 0, 0, 0]], "relaxed_in": "r²SCAN", "before_relaxation": {"source": "a calculated one from the Alexandria database", "space_group": "R-3m", "cell": {"a": 4.847, "c": 23.968}, "sites": [["Y", "6c", 0, 0, 0.1259], ["Y", "6c", 0, 0, 0.3768], ["Rh", "6c", 0, 0, 0.2504], ["Pt", "3a", 0, 0, 0]]}}, "values": {"formation_energy_eV_per_atom": -0.893, "energy_above_hull_meV_per_atom": 39, "cohesive_energy_eV_per_atom": 5.61, "band_gap_eV": 0.0, "states_at_fermi_level_per_eV_per_atom": 0.45, "unenhanced_sommerfeld_coefficient_mJ_per_K2_per_mol_of_atoms": 1.06, "density_g_per_cm3": 7.86, "volume_Å3_per_atom": 22.83, "magnetic_order": "none", "formation_energy_with_spin_orbit_eV_per_atom": -0.885, "band_gap_with_spin_orbit_eV": 0.0, "states_at_fermi_level_with_spin_orbit_per_eV_per_atom": 0.48, "dimensions_of_bonding": 3, "is_polar": false, "nearest_neighbours_Å": {"Y–Rh": 2.93, "Y–Pt": 2.97}, "neighbours": {"Y1": "4 Rh at 2.97 Å, 1 Pt at 3.00 Å and 6 Y (3 at 3.39 and 3 at 3.41 Å)", "Y2": "4 Rh (3 at 2.93 and 1 at 3.01 Å), 3 Pt at 2.97 Å and 6 Y (3 at 3.41 and 3 at 3.47 Å)", "Rh": "8 Y (3 at 2.93, 4 at 2.97 and 1 at 3.01 Å) and 3 Pt at 3.41 Å", "Pt": "8 Y (6 at 2.97 and 2 at 3.00 Å) and 6 Rh at 3.41 Å"}, "lowest_mixture_of_other_formulas": [{"formula": "Y5Rh3", "space_group": "P4/ncc", "share_of_atoms": 0.571, "formation_energy_eV_per_atom": -0.737, "structure_is_by_analogy": true}, {"formula": "YPt", "space_group": "Pnma", "share_of_atoms": 0.286, "formation_energy_eV_per_atom": -1.351, "structure_is_from": "the Materials Project"}, {"formula": "YRh", "space_group": "Pm-3m", "share_of_atoms": 0.143, "formation_energy_eV_per_atom": -0.874, "structure_is_from": "the Materials Project"}], "energy_above_that_mixture_meV_per_atom": 39}, "notes_on_the_results": {"notes": ["No lower state came from starting with parallel spins."]}, "run_times": {"relaxation_and_ground_state": ["The learned potential PET-MAD, first guess at the structure, which DFT may not use (7 atoms): 11 s on 4 vCPUs (AMD EPYC).", "r²SCAN single point, 5 runs (7 atoms): from 7 s (242 k-points, light settings) to 13 s (242 k-points, spin-polarised, light settings) on 4 vCPUs (AMD EPYC), summing to 50 s.", "r²SCAN relaxation (7 atoms, 256 k-points, 4 steps): 15 s on 4 vCPUs (AMD EPYC).", "r²SCAN single point with band energies (7 atoms, 256 k-points, bands at 154 k-points): 15 s on 4 vCPUs (AMD EPYC).", "r²SCAN single point with density of states (7 atoms, 108 k-points, 864-point k-mesh for the density of states): 13 s on 4 vCPUs (AMD EPYC).", "r²SCAN+SOC single point with density of states (7 atoms, 108 k-points, 864-point k-mesh for the density of states): 9 s on 16 vCPUs (Intel Xeon).", "Together these used 9.3 vCPU-minutes."]}}